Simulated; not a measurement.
{"formula": "LaSbO4", "space_group": "P2_1/c", "property": "point defect", "of": {"defect": "F on O's site", "site": ["O", "4e", 0.0877, 0.1244, 0.333]}, "method": {"name": "r²SCAN supercell at one k-point, searched from several starting structures in PBEsol, corrected for its size, and set against HSE06's band edges", "program": "VASP 6.6.1, with our DFT code for the band edges and the permittivity, and pydefect 0.10.1 for the correction", "known_error": "Twenty donors' levels were 0.15 eV from measured ones on average, but the seven deeper than 0.1 eV were 0.4 off and the worst 1.4; formation energies were 0.5 eV off for Schottky and Frenkel pairs, nearly all in halides, and a like calculation of neutral oxygen vacancies was 0.8 eV off."}, "notes": ["The remaining notes are on the crystal's structure and ground state.", "The gap in r²SCAN is typically 20 to 30% too narrow, by our tests."], "caution": "Some of these results are doubtful; see the notes after them.", "structure": {"cell": {"a": 5.421, "b": 5.095, "c": 13.672, "beta": 109.52}, "sites": [["La", "4e", 0.1553, 0.1994, 0.1638], ["Sb", "4e", 0.4189, 0.2485, 0.4306], ["O", "4e", 0.0877, 0.1244, 0.333], ["O", "4e", 0.2563, 0.5638, 0.4722], ["O", "4e", 0.3632, 0.0714, 0.5552], ["O", "4e", 0.4948, 0.1045, 0.8136]], "relaxed_in": "r²SCAN", "starting_structure": "a calculated one from the Materials Project"}, "values": {"host_band_gap_eV": 4.96, "stable_charges": [1, -1], "transition_levels": [{"charges": "+1/-1", "above_valence_band_eV": 3.58, "below_conduction_band_eV": 1.38}], "formation_energy_with_fermi_level_at_valence_band_top_eV": {"+1": -2.28, "0": 1.71, "-1": 4.89}, "formation_energy_with_fermi_level_in_mid_gap_eV": 0.2, "growth_for_these_energies": {"favours_the_defect": "most", "chemical_potentials_from_elements_at_0_K_eV": {"F": -3.66, "O": -1.92}, "in_equilibrium_with": ["solid LaSb₅O₁₂ from the Materials Project", "solid La₂SbO₅F (structure by analogy)"]}, "capture_of_a_carrier": {"charge_before": -1, "captures": "hole", "zero_phonon_line_eV": 3.18, "relaxation_energy_eV": 1.41, "mean_phonon_energy_meV": 52, "huang_rhys_factor": 27.4, "classical_barrier_to_nonradiative_capture_eV": 0.55, "emission_peak_if_radiative_eV": 1.77, "emission_width_at_300_K_eV": 0.73}}, "ground_state": {"method": "r²SCAN", "program": "our DFT code", "energy_above_hull_meV_per_atom": 0, "magnetic_order": "none"}, "notes_on_the_results": {"notes": ["Charges from +1 to −1 were calculated, in a supercell of 96 atoms whose images lie 10.8 Å apart. There, at one mean-value k-point, away from Γ, VASP relaxed twelve defect structures with PBEsol, and then, with r²SCAN, the best at each charge that the defect held. A relaxation stops, often at its first step in the second functional, once it is predicted to gain under 4 meV more in the first or 8 meV in the second, and that gain is counted. One that runs out of steps may have up to 50 meV left. The size correction (after Kumagai and Oba) uses a static permittivity of 12.4 to 18.3 by axis. Of three sites it is on the one that is lowest at a charge of +1, by 0.57 and 0.58 eV in PBEsol. Its other charges were started only there, and on another site its levels may differ. Of the four sites that O has, only three were calculated.", "Aligned by the mean electrostatic potential, HSE06's valence-band top lies 0.78 eV below r²SCAN's, and its conduction-band bottom 0.34 eV above r²SCAN's, whose gap is 3.84 eV with the supercell's settings. These values leave out spin–orbit coupling, which hardly changes the ground state's gap. Unless it is said below, a deep level stays put while those edges move, so its depth changes by that edge's shift.", "The level (+1/−1) takes more than one electron at once (negative U), and there the charge 0 lies 0.40 eV higher.", "At a charge of +1, it has 1 Sb at 2.08 Å and 2 La at 2.67 to 2.69 Å, where O had 1 Sb at 1.95 Å and 2 La at 2.49 to 2.54 Å. At a charge of −1, it has 2 La at 2.35 to 2.45 Å, 1 O at 2.76 Å and 1 Sb at 2.81 Å, where O had 1 Sb at 1.95 Å and 2 La at 2.49 to 2.54 Å, and lies 0.9 Å off the site.", "At a charge of −1 the defect can capture a hole from the valence-band top, which frees 3.18 eV. The atoms then move, by 4.0 amu^½ Å in mass-weighted distance, and give 1.41 eV to phonons, so the emission peaks at 1.77 eV. Of that relaxation, 0.32 eV is the correction for the cell's size, mostly for the ions' polarisation beyond it. The motion and its forces are only those within the cell. By the forces that set off that motion, the phonons' mean energy is 52 meV, and so the Huang–Rhys factor is 27. That makes the band 0.64 eV wide at half its height in the cold, and 0.73 eV at 300 K. The two states' parabolas cross 0.55 eV up, which is the classical barrier to capture without light. Any error in HSE06's gap passes into these energies. This capture is at the level (0/−1), 3.18 eV above the valence-band top and 1.78 eV below the conduction-band bottom. That isn't among the levels above, since the state at a charge of 0 misses being stable by 0.40 eV where it comes nearest. In that state, with one unpaired electron and 50% of the atoms' spin on one Sb and one O, it has 2 La at 2.44 to 2.51 Å, 1 Sb at 2.52 Å and 1 O at 2.96 Å, where O had 1 Sb at 1.95 Å, 2 La at 2.49 to 2.54 Å and 1 O at 2.69 Å, and lies 0.5 Å off the site. Stiff modes rule the phonons' mean energy, so the Huang–Rhys factor is a lower bound. The hole is taken from its band's edge, though by this method it first traps itself in this crystal, by 0.83 eV, which would lower the zero-phonon line by as much. In our tests in GaN, this method's emission peaks were 0.15 to 0.9 eV too low.", "F₂ and O₂ are taken as no richer than at 1000 K and 1 bar, and all else is at 0 K. With the Fermi level less than 2.28 eV above the valence-band top, or less than 0.07 eV below the conduction-band bottom, its energy is below zero, so it would form until it had pushed the Fermi level back.", "Only the nearest neighbours are listed, so longer bonds may be left out. HSE06 often makes so wide a gap too narrow, by a few tenths of an eV or, in the widest, by over 2 eV, so levels may lie further from one edge or both than is given, and one just inside the true gap may be missed. The edges' error also passes into the formation energies of charged states, and of those with a shallow or localised carrier.", "The remaining notes are on the crystal's structure and ground state.", "Only estimates put some other structures of this formula higher, so one may still be lower. They rest partly on a stored DFT result in ABINIT's r²SCAN, shifted by a fit to the scale of our DFT code's r²SCAN, and partly on a structure that a learned potential relaxed, and DFT didn't."]}, "run_times": {"this_property": ["Our DFT code, r²SCAN single point (24 atoms, 32 k-points): 17 s on 4 vCPUs (AMD EPYC).", "Our DFT code, HSE06 single point (24 atoms, 18 k-points): 1.7 min on 16 vCPUs (AMD EPYC).", "Our DFT code, r²SCAN single point with band energies (24 atoms, 60 k-points, bands at 4 k-points): 11 s on 16 vCPUs (AMD EPYC).", "Our DFT code, r²SCAN DFPT Γ-point phonons, permittivity and Born charges with their ground state (24 atoms, 32 k-points, further k-points of its own for the field's response): 80 s on 16 vCPUs (AMD EPYC).", "pydefect, finite-size charge corrections, 12 runs: 2 to 3 s each on 4 vCPUs (AMD EPYC), summing to 28 s.", "Its runs, timed or not, include those on the perfect crystal, and any on an element, but not those behind its hull of competing phases."]}}